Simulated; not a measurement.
{"material": "amorphous SiO₂/largely crystalline HfO₂ with an oxide layer of 75% Ca and 25% La", "family": "dipole layers between amorphous silica and largely crystalline hafnia", "design": {"dopant": "La", "codopant": "Ca", "share": 75}, "added_cations_1e14_per_cm2": {"Ca": 5.44, "La": 1.81}, "method": "Learned potentials made this structure. NEP89 quenched the two films, and PET-MAD relaxed them, and then, with every mass set to 25 u, melted the middle of the stack at 5000 K, held it at 3200 K for 4.5 ps, cooled it to 1400 K in 9 ps and then to 100 K, and relaxed it. r²SCAN at 500 eV (PAW, Γ point, dipole correction) then relaxed it for up to 12 steps, towards 0.12 eV/Å. Atoms tagged 0 stayed where the potentials put them, and those tagged 2 moved as one body. The undoped stacks' and crystalline oxides' values were calculated beforehand in the DFT code, with the same PAW files. A threshold shift is the vacuum step of a blank, which is the same stack with a layer of HfO₂, less this stack's.", "check_against_measurements": "This method missed its check: for six elements, differences between mean shifts were 0.32 V off, where 0.25 was allowed and predicting no change gives 0.44. That supports a large change's direction, and not its size. The other quantities are unchecked. No measured shift was compared for Ca.", "limits": "There is no silicon channel, gate metal or fixed charge, and the layer was put at the interface by hand. The potentials have no explicit long-range electrostatics. PET-MAD's energies favour large dipoles more than r²SCAN's do, so it probably exaggerates differences between layers. The slab's free faces can set its gap. The melt's height is fixed by an assumed volume for each oxide, which the added thickness mostly repeats.", "note": "This is one small glass. Its step scatters from glass to glass by 0.6 to 1.2 V, depending on the layer, so only the mean of many is a prediction. A state's shares are as the DFT code divides it among the atoms, and another division would give other shares.", "zero_of_the_shifts": "The blank only adds HfO₂ to HfO₂, which should shift nothing, yet its vacuum step lies 0.26 ± 0.05 V from that of the stack with no layer, for an unknown cause. So the zero of these shifts is unsure by about that much, and those from the blank were mostly more negative than the measured ones.", "threshold_shift_of_all_cells_V": {"mean": -0.811, "standard_error": 0.077, "cells": 128, "mean_from_the_stack_with_no_layer": -0.547}, "r2SCAN": {"vacuum_step_hafnia_less_silica_eV": -0.319, "slab_gap_eV": 4.313, "highest_filled_state_shares": {"O": 0.95, "Si": 0.0, "Hf": 0.05, "Ca": 0.0, "La": 0.0}, "lowest_empty_state_shares": {"O": 0.53, "Si": 0.11, "Hf": 0.03, "Ca": 0.21, "La": 0.11}, "threshold_shift_V": -1.503, "largest_force_left_eV_per_angstrom": 0.085, "dopants": {"Ca": {"effective_coordination_number": 5.08, "oxygen_bond_angstrom": 2.341, "share_of_its_oxygens_on_Si": 0.52, "share_of_its_oxygens_on_Hf": 0.67}, "La": {"effective_coordination_number": 5.65, "oxygen_bond_angstrom": 2.442, "share_of_its_oxygens_on_Si": 0.82, "share_of_its_oxygens_on_Hf": 0.27}}, "Si_O_Si_bridges": 40, "oxygens_on_one_Si": 16, "O_O_bonds": 0}, "structure_from_the_learned_potentials": {"cell_angstrom": [10.5, 10.5, 29.0], "elements": "O O Si O O O O O O Si Si Si Si O O Si O Si O O O Si Si O O Si O O Si O O O O Si O Si Si O O Si O O O O O O O O Si O O O Si O O O O Si Si Si Si O Si Si O O O O O Si O O Hf O O Hf O Hf Hf O O O Hf Hf O O Hf O Hf O Hf O O O Hf O Hf O O O O O Hf O O O O O O O O O O O O O O O O Hf O O Hf Hf O O O Hf O O Hf Hf O O O Hf O O Hf Hf O Hf Hf Hf Ca La Ca Ca La Ca O Ca O O O O O O Ca O O", "tags": "11001001010010001110111011101010100111100110100101100101011000010011101021212121212121112222221211111221222211121111211111121122221122221221212211111111111111111", "positions_angstrom": [[10.424, 2.749, 13.318], [4.569, 8.12, 10.052], [0.344, 5.976, 6.32], [9.718, 9.804, 5.508], [3.312, 3.196, 10.248], [4.152, 6.838, 8.006], [7.251, 0.693, 5.392], [9.125, 4.418, 11.544], [0.529, 8.757, 7.627], [8.581, 0.216, 10.443], [0.458, 9.596, 8.999], [3.5, 6.407, 6.579], [9.021, 5.849, 10.662], [6.832, 5.11, 6.87], [0.654, 3.058, 8.051], [5.507, 4.121, 6.738], [7.04, 10.335, 9.858], [2.402, 10.022, 11.212], [8.11, 5.567, 9.319], [6.113, 8.684, 8.012], [3.684, 0.492, 10.566], [4.794, 3.792, 9.795], [9.65, 2.868, 14.815], [4.323, 5.068, 6.123], [3.238, 9.27, 12.397], [4.265, 6.673, 10.905], [0.89, 7.411, 12.698], [5.189, 3.599, 8.246], [0.129, 2.064, 9.315], [5.562, 2.706, 5.866], [8.324, 6.916, 11.625], [8.28, 10.356, 7.596], [9.085, 1.624, 9.775], [6.818, 10.139, 8.279], [4.544, 0.043, 5.476], [4.026, 1.99, 11.139], [1.21, 6.301, 11.607], [8.289, 0.056, 11.984], [9.604, 9.489, 9.941], [5.759, 1.071, 6.029], [3.595, 9.379, 7.627], [2.689, 6.422, 10.946], [9.995, 3.275, 19.356], [9.48, 6.137, 7.249], [5.533, 2.611, 10.721], [8.721, 3.647, 7.6], [3.735, 7.748, 5.617], [1.749, 9.169, 9.94], [0.486, 8.895, 5.992], [0.595, 2.833, 10.667], [0.087, 6.258, 10.387], [1.92, 6.02, 6.797], [4.563, 8.34, 8.431], [0.45, 9.881, 14.431], [1.916, 9.595, 5.548], [4.997, 5.328, 10.292], [0.292, 7.362, 5.423], [4.545, 9.246, 16.799], [6.767, 9.376, 14.835], [8.717, 0.44, 6.124], [3.476, 9.358, 5.998], [0.119, 4.393, 5.841], [10.071, 3.192, 6.835], [0.035, 3.667, 11.941], [9.642, 1.796, 6.123], [0.574, 0.648, 8.623], [5.02, 7.036, 12.267], [3.906, 1.885, 12.741], [8.141, 9.548, 15.607], [8.234, 5.179, 7.737], [1.226, 0.4, 11.803], [5.866, 0.78, 7.626], [6.661, 5.874, 22.081], [5.917, 0.168, 14.228], [4.912, 6.988, 21.79], [10.119, 2.249, 17.619], [6.66, 4.501, 23.553], [8.393, 4.622, 19.358], [1.414, 3.21, 23.181], [1.315, 8.006, 19.098], [3.163, 4.502, 23.552], [6.536, 0.502, 19.908], [8.413, 8.461, 23.177], [5.082, 4.388, 19.423], [1.415, 9.716, 21.594], [5.642, 4.932, 17.53], [10.02, 9.799, 16.192], [10.137, 0.294, 20.048], [3.161, 5.874, 22.078], [3.162, 9.751, 23.553], [10.162, 0.628, 22.077], [10.162, 4.504, 23.554], [3.162, 2.06, 23.608], [6.662, 7.31, 23.606], [10.452, 7.013, 17.953], [1.414, 4.465, 21.597], [8.352, 9.89, 19.439], [3.159, 0.05, 19.74], [8.312, 3.692, 14.575], [4.41, 8.217, 18.062], [3.214, 2.24, 15.414], [8.41, 4.466, 21.598], [8.413, 3.21, 23.18], [10.225, 5.752, 19.948], [10.162, 2.062, 23.605], [3.161, 7.31, 23.603], [4.912, 1.739, 21.79], [10.162, 7.313, 23.605], [7.061, 6.084, 15.404], [1.316, 5.54, 17.746], [8.428, 0.87, 18.062], [8.411, 9.715, 21.593], [6.867, 3.226, 19.677], [8.66, 6.028, 17.909], [9.443, 8.854, 18.16], [5.188, 0.041, 17.667], [8.412, 6.99, 21.789], [3.21, 5.173, 19.867], [6.653, 5.724, 19.957], [6.577, 1.888, 18.231], [0.148, 3.548, 15.927], [1.637, 2.91, 18.096], [1.283, 9.854, 19.405], [6.662, 0.625, 22.08], [5.601, 3.943, 14.337], [5.728, 8.61, 15.873], [10.162, 9.754, 23.546], [1.413, 8.461, 23.177], [4.912, 9.712, 21.596], [1.414, 1.742, 21.79], [6.886, 4.214, 16.041], [1.32, 4.454, 19.424], [4.913, 4.463, 21.595], [6.663, 2.06, 23.606], [6.663, 9.752, 23.552], [4.913, 8.458, 23.179], [4.637, 2.594, 18.664], [8.412, 1.741, 21.789], [3.162, 0.625, 22.081], [4.98, 2.092, 14.569], [1.412, 6.99, 21.788], [5.096, 9.51, 19.512], [10.161, 5.876, 22.081], [4.913, 3.209, 23.179], [2.019, 8.361, 14.451], [5.632, 9.492, 11.994], [3.15, 1.305, 17.555], [6.632, 7.026, 17.601], [6.877, 5.88, 13.241], [9.612, 8.88, 12.681], [0.777, 0.392, 17.572], [2.22, 4.153, 16.278], [3.246, 9.675, 16.01], [6.824, 8.544, 19.314], [0.36, 7.916, 16.188], [9.594, 1.427, 15.587], [8.162, 3.369, 17.495], [1.135, 4.804, 12.315], [1.686, 1.165, 13.798], [7.021, 8.426, 13.543], [6.074, 2.245, 16.267]]}, "structure_after_r2SCAN": {"cell_angstrom": [10.5, 10.5, 29.0], "elements": "O O Si O O O O O O Si Si Si Si O O Si O Si O O O Si Si O O Si O O Si O O O O Si O Si Si O O Si O O O O O O O O Si O O O Si O O O O Si Si Si Si O Si Si O O O O O Si O O Hf O O Hf O Hf Hf O O O Hf Hf O O Hf O Hf O Hf O O O Hf O Hf O O O O O Hf O O O O O O O O O O O O O O O O Hf O O Hf Hf O O O Hf O O Hf Hf O O O Hf O O Hf Hf O Hf Hf Hf Ca La Ca Ca La Ca O Ca O O O O O O Ca O O", "tags": "11001001010010001110111011101010100111100110100101100101011000010011101021212121212121112222221211111221222211121111211111121122221122221221212211111111111111111", "positions_angstrom": [[10.424, 2.793, 13.229], [4.55, 8.123, 10.044], [0.344, 5.976, 6.32], [9.718, 9.804, 5.508], [3.302, 3.214, 10.198], [4.152, 6.838, 8.006], [7.251, 0.693, 5.392], [9.087, 4.471, 11.497], [0.529, 8.757, 7.627], [8.602, 0.209, 10.45], [0.458, 9.596, 8.999], [3.5, 6.407, 6.579], [8.99, 5.897, 10.621], [6.832, 5.11, 6.87], [0.654, 3.058, 8.051], [5.507, 4.121, 6.738], [7.051, 10.344, 9.855], [2.399, 10.106, 11.113], [8.066, 5.594, 9.296], [6.113, 8.684, 8.012], [3.731, 0.496, 10.439], [4.786, 3.824, 9.783], [9.629, 2.904, 14.706], [4.323, 5.068, 6.123], [3.175, 9.374, 12.342], [4.199, 6.687, 10.887], [0.849, 7.491, 12.597], [5.189, 3.599, 8.246], [0.136, 2.064, 9.32], [5.562, 2.706, 5.866], [8.297, 6.965, 11.579], [8.28, 10.356, 7.596], [9.098, 1.62, 9.782], [6.818, 10.139, 8.279], [4.544, 0.043, 5.476], [4.027, 1.992, 11.046], [1.16, 6.367, 11.522], [8.322, 0.065, 11.99], [9.601, 9.482, 9.919], [5.759, 1.071, 6.029], [3.595, 9.379, 7.627], [2.627, 6.442, 10.828], [10.016, 3.323, 19.209], [9.48, 6.137, 7.249], [5.534, 2.64, 10.682], [8.721, 3.647, 7.6], [3.735, 7.748, 5.617], [1.76, 9.17, 9.91], [0.486, 8.895, 5.992], [0.578, 2.947, 10.602], [0.043, 6.296, 10.302], [1.92, 6.02, 6.797], [4.563, 8.34, 8.431], [0.508, 9.937, 14.317], [1.916, 9.595, 5.548], [4.98, 5.354, 10.299], [0.292, 7.362, 5.423], [4.592, 9.337, 16.654], [6.788, 9.436, 14.678], [8.717, 0.44, 6.124], [3.476, 9.358, 5.998], [0.119, 4.393, 5.841], [10.071, 3.192, 6.835], [0.006, 3.74, 11.882], [9.642, 1.796, 6.123], [0.574, 0.648, 8.623], [4.864, 7.047, 12.288], [3.921, 1.85, 12.641], [8.264, 9.573, 15.239], [8.234, 5.179, 7.737], [1.286, 0.61, 11.599], [5.866, 0.78, 7.626], [6.688, 5.914, 21.921], [5.936, 0.234, 14.112], [4.939, 7.027, 21.63], [10.134, 2.298, 17.491], [6.686, 4.541, 23.393], [8.404, 4.653, 19.216], [1.44, 3.25, 23.021], [1.208, 8.106, 18.956], [3.19, 4.541, 23.392], [6.572, 0.543, 19.75], [8.439, 8.5, 23.017], [5.094, 4.446, 19.276], [1.441, 9.756, 21.434], [5.639, 5.007, 17.385], [10.052, 9.853, 16.061], [10.149, 0.319, 19.874], [3.188, 5.914, 21.918], [3.188, 9.791, 23.393], [10.189, 0.667, 21.917], [10.189, 4.544, 23.394], [3.189, 2.1, 23.448], [6.689, 7.35, 23.446], [10.434, 7.059, 17.782], [1.44, 4.505, 21.437], [8.366, 9.918, 19.269], [3.2, 0.134, 19.608], [8.268, 3.683, 14.45], [4.39, 8.307, 17.904], [3.2, 2.338, 15.276], [8.437, 4.505, 21.438], [8.439, 3.25, 23.021], [10.236, 5.806, 19.781], [10.189, 2.102, 23.445], [3.188, 7.35, 23.444], [4.939, 1.779, 21.63], [10.189, 7.353, 23.445], [7.072, 6.127, 15.266], [1.332, 5.618, 17.585], [8.449, 0.897, 17.896], [8.437, 9.755, 21.433], [6.871, 3.273, 19.546], [8.67, 6.019, 17.73], [9.289, 8.84, 17.885], [5.208, 0.12, 17.54], [8.438, 7.03, 21.629], [3.223, 5.24, 19.718], [6.68, 5.779, 19.792], [6.593, 1.936, 18.101], [0.101, 3.623, 15.813], [1.654, 2.987, 17.931], [1.331, 9.938, 19.279], [6.688, 0.664, 21.92], [5.558, 4.015, 14.226], [5.846, 8.709, 15.814], [10.188, 9.793, 23.387], [1.44, 8.5, 23.017], [4.938, 9.752, 21.436], [1.44, 1.782, 21.63], [6.883, 4.267, 15.93], [1.339, 4.526, 19.261], [4.94, 4.503, 21.435], [6.69, 2.1, 23.446], [6.689, 9.791, 23.392], [4.939, 8.498, 23.019], [4.652, 2.661, 18.521], [8.438, 1.781, 21.629], [3.188, 0.665, 21.921], [4.968, 2.161, 14.464], [1.438, 7.03, 21.628], [5.115, 9.559, 19.374], [10.188, 5.916, 21.921], [4.94, 3.249, 23.019], [2.046, 8.402, 14.33], [5.549, 9.555, 11.934], [3.173, 1.401, 17.415], [6.684, 7.083, 17.482], [6.794, 5.893, 13.126], [9.444, 8.827, 12.817], [0.8, 0.438, 17.443], [2.186, 4.254, 16.089], [3.339, 9.77, 15.793], [6.818, 8.585, 19.203], [0.403, 7.964, 16.032], [9.612, 1.464, 15.472], [8.148, 3.393, 17.368], [1.086, 4.891, 12.27], [1.699, 1.201, 13.678], [6.916, 8.44, 13.405], [6.052, 2.301, 16.142]]}, "run_times": ["melt and quench of 2 cells with the learned potential PET-MAD, 64 runs (161 atoms): 1,942 to 5,912 s each on 4 vCPUs (AMD EPYC, Intel Xeon).", "r²SCAN relaxation, 128 runs (161 atoms): 113 to 760 s each on 16 vCPUs (AMD EPYC, Intel Xeon).", "HSE06 single point, 4 runs (161 atoms): 579 to 783 s each on 16 vCPUs (AMD EPYC, Intel Xeon)."]}